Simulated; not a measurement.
{"formula": "C12H14N2O2S4", "space_group": "P2_1/c", "property": "orbital make-up of the electronic states", "method": {"name": "r²SCAN+rVV10, with Löwdin's projections of the states", "program": "our DFT code", "known_error": "In our tests on 61 crystals, our DFT code and VASP agreed within 0.05 eV on a centre and 1 point on a share nine times in ten, but another choice of orbitals often changes a share by 10 to 60% of itself, and typically moves a centre by 0.1 eV, or by 0.3 for an early metal's d and 0.7 for a metal's p."}, "notes": ["Our DFT code projects the states on free atoms' orbitals, made orthogonal by Löwdin's method, and our own script averages over energy, so counts and shares are approximate.", "A shell's centre is the mean energy of the middle 80% of its filled states, over all its element's atoms, and its marks are the means around their 10% and 90% points. Its count includes its share of the bonds, so a formally empty shell has one too.", "Energies are from the valence-band top, and states are counted down to −12 eV. A shell may have gaps between its marks, so its centre is a mean and needn't be a level. Weight in a distant band can pull a mark far out, and the centre too.", "The shares of the highest filled and the lowest empty state are means over any states that are degenerate with them. Those within 0.3 eV can differ, since a flatter band nearby can outweigh that state.", "The rest of the states lies in shells that aren't named, such as most elements' outer s, or in no orbital, as between the atoms."], "caution": "Some of these results are doubtful; see the notes after them.", "values": {"filled_shells": {"C 2p": {"electrons_per_atom": 2.7, "centre_eV": -5.34, "lower_mark_eV": -9.5, "upper_mark_eV": -2.7}, "H 1s": {"electrons_per_atom": 0.7, "centre_eV": -5.08, "lower_mark_eV": -9.9, "upper_mark_eV": -2.9}, "O 2p": {"electrons_per_atom": 4.6, "centre_eV": -3.88, "lower_mark_eV": -7.1, "upper_mark_eV": -1.4}, "N 2p": {"electrons_per_atom": 3.1, "centre_eV": -6.18, "lower_mark_eV": -11.0, "upper_mark_eV": -1.2}, "S 3p": {"electrons_per_atom": 4.0, "centre_eV": -2.55, "lower_mark_eV": -6.5, "upper_mark_eV": -0.2}}, "shares_within_0.3_eV_of_the_valence_band_top_percent": {"S 3p": 83, "C 2p": 10, "O 2p": 3, "N 2p": 2, "the rest": 2}, "shares_within_0.3_eV_of_the_conduction_band_bottom_percent": {"C 2p": 54, "S 3p": 24, "O 2p": 18, "N 2p": 1, "the rest": 3}, "shares_of_the_highest_filled_state_percent": {"S 3p": 77, "C 2p": 14, "O 2p": 5, "N 2p": 2, "the rest": 1}, "shares_of_the_lowest_empty_state_percent": {"C 2p": 56, "S 3p": 23, "O 2p": 17, "N 2p": 1, "the rest": 3}}, "structure": {"cell": {"a": 13.511, "b": 7.837, "c": 6.993, "beta": 102.59}, "sites": [["C", "4e", 0.0181, 0.0774, 0.2667], ["C", "4e", 0.1228, -0.0021, 0.2932], ["C", "4e", 0.1932, 0.1117, 0.2069], ["C", "4e", 0.3333, 0.5497, 0.6087], ["C", "4e", 0.3626, 0.0745, 0.4189], ["C", "4e", 0.4609, 0.5049, 0.921], ["H", "4e", -0.0139, 0.1097, 0.1136], ["H", "4e", 0.0353, 0.4914, 0.1855], ["H", "4e", 0.021, 0.195, 0.3519], ["H", "4e", 0.1186, 0.627, 0.7219], ["H", "4e", 0.1557, -0.0236, 0.4488], ["H", "4e", 0.167, 0.1232, 0.0485], ["H", "4e", 0.1995, 0.2393, 0.2715], ["O", "4e", 0.3421, 0.157, 0.5528], ["N", "4e", 0.2958, 0.043, 0.2421], ["S", "4e", 0.2731, 0.6068, 0.3887], ["S", "4e", 0.4609, 0.6046, 0.7012]], "relaxed_in": "r²SCAN+rVV10", "starting_structure": "a measured one from the Crystallography Open Database"}, "ground_state": {"method": "r²SCAN+rVV10", "program": "our DFT code", "energy_above_hull_meV_per_atom": 174, "magnetic_order": "none"}, "notes_on_the_results": {"notes": ["What a shell has below the lowest energy that is counted, as in the 2s bands of N, O and F, is left out, so its count can be short. That limit may run through a band here, so the marks and centres of N 2p may depend on it.", "The remaining notes are on the crystal's structure and ground state.", "Its volume ends 6% smaller than in the measured structure from which it began. The calculation leaves out thermal and zero-point expansion.", "In our tests on crystals of molecules, so narrow a gap in r²SCAN+rVV10 was typically 25 to 40% narrower than HSE06's, which may itself be too narrow."]}, "run_times": {"this_property": ["Our DFT code, r²SCAN+rVV10 single point with density of states (68 atoms, 48 k-points, 280-point k-mesh for the density of states): 71 s on 16 vCPUs (AMD EPYC)."]}}